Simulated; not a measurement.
{"formula": "Ti2VAl", "space_group": "Fm-3m", "property": "magnetocrystalline anisotropy and orbital moments", "method": {"name": "r²SCAN with spin–orbit coupling, by second variation with a local stand-in for r²SCAN's exchange–correlation kernel in the spins' response", "program": "dft", "known_error": "We haven't tested its orbital moments against measurements."}, "notes": ["Orbital moments are means over a site's atoms, within atomic spheres, in second variation, and positive where parallel to the atom's spin.", "The finest k-mesh has 729 points, with 48 empty bands and a smearing of 0.1 eV.", "The remaining notes are on the crystal's structure and ground state.", "r²SCAN can give a metal moments that are too large, or that the real one lacks, and can choose the wrong order."], "caution": "The crystal's structure or ground state is in some doubt; see the notes after the results.", "structure": {"cell": {"a": 6.348}, "sites": [["Ti", "8c", 0.25, 0.25, 0.25], ["V", "4a", 0, 0, 0], ["Al", "4b", 0.5, 0.5, 0.5]], "relaxed_in": "r²SCAN", "starting_structure": "a calculated one from the Alexandria database"}, "values": {"anisotropy_constant_MJ_per_m3": null, "spin_magnetisation_T": 0.32, "orbital_moments_μB": {"spins along a": {"Ti": -0.003, "V": -0.021}}}, "ground_state": {"method": "r²SCAN", "program": "dft", "energy_above_hull_meV_per_atom": 25, "magnetic_order": "ferromagnetic"}, "notes_on_the_results": {"notes": ["Spin–orbit coupling is added to the collinear state by second variation. In r²SCAN the spin moments within atomic spheres are Ti −0.18, V 1.96, Al −0.07 μB.", "The crystal and its order are cubic, so to second order in the coupling no direction is favoured. The fourth-order constant that is left isn't calculated. In a metal it is usually some hundredths of a MJ/m³, but can be much more where an atom has a large orbital moment.", "The remaining notes are on the crystal's structure and ground state.", "Another structure of this formula, one built by analogy with a form of Ti₂NbAl, in space group Cmcm, lies 22 meV per atom below the crystal."]}, "run_times": {"this_property": ["r²SCAN single point with force-theorem magnetic anisotropy (4 atoms, 9×9×9 k-mesh, spin-polarised): 16 s on 4 vCPUs (AMD EPYC)."]}}